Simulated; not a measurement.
{"formula": "Zr2MnIr4Si3", "space_group": "P-4m2", "property": "magnetic moments under pressure", "method": {"name": "r²SCAN, from cells of slightly less and more volume with the shape and atoms relaxed, at 0 K", "program": "dft", "known_error": "In our tests of r²SCAN on three strongly magnetic metals, the net moment's fall with pressure was within 12% of the measured one in two of them, but three times too small in YFe₂, and in 29 crystals whose d ln m/d ln V was 1 or more, another meta-GGA found no magnetic order in half, and typically differed by a factor of two in the rest."}, "notes": ["The values leave out spin–orbit coupling.", "The remaining notes are on the crystal's structure and ground state.", "r²SCAN can give a metal moments that are too large, or that the real one lacks, and can choose the wrong order."], "structure": {"cell": {"a": 4.006, "c": 9.878}, "sites": [["Zr", "2g", 0, 0.5, 0.2514], ["Mn", "1a", 0, 0, 0], ["Ir", "1c", 0.5, 0.5, 0.5], ["Ir", "1d", 0, 0, 0.5], ["Ir", "2g", 0, 0.5, 0.8636], ["Si", "1b", 0.5, 0.5, 0], ["Si", "2g", 0, 0.5, 0.6327]], "relaxed_in": "r²SCAN", "starting_structure": "a calculated one from the Alexandria database"}, "values": {"log_moment_slope_with_log_volume": 1.32, "hydrostatic_bulk_modulus_GPa": 214}, "ground_state": {"method": "r²SCAN", "program": "dft", "energy_above_hull_meV_per_atom": 78, "magnetic_order": "antiferromagnetic"}, "notes_on_the_results": {"notes": ["With 2% less and more volume (steps of 0.02 in ln V), and the shape and atoms relaxed, in the same magnetic order, the pressure changes by +4.48 and −4.09 GPa, which is a bulk modulus of 214 GPa. Each 1% of volume changes a by 0.33% and c by 0.34%.", "The integral of the spin density's size, which is 0.40 μB per atom, changes by −2.69% when squeezed and by +2.61% when stretched, so d ln m/d ln V is 1.32."]}, "run_times": {"this_property": ["r²SCAN relaxation in a fixed cell, 5 runs (20 atoms, 288 k-points, spin-polarised): from 95 s (4 steps) to 1.8 min (3 steps) on 16 vCPUs (Intel Xeon), summing to 8.6 min."]}}